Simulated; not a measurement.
{"molecule": "SiMe3(NHMe)", "what": "The cross section and rate for the ionisation of trimethyl(methylamino)silane by electrons, with its polarisability, in the gas", "formula": "C4H13NSi", "ligands": {"Me": "methyl", "NHMe": "methylamido"}, "about": "Each species is calculated as one molecule in vacuum, in its lowest form found. Molecules are chosen to fill series, and some have never been made.", "series": ["The ions of MMe3(NHMe), in the gas", "The ions of Si(NHMe)X3, in the gas", "The ions of SiMe3X, in the gas", "The ions of SiMeₙ(NHMe), in the gas"], "method": {"structure": "The lowest form found of the neutral, a singlet, from starts that the learned potential OrbMol-v2 proposed. It was relaxed in ωB97X-D3(BJ), in PySCF.", "cross_section": "The binary-encounter-Bethe (BEB) model of Kim and Rudd (Phys. Rev. A 50, 3954), a formula with no fitted constant, on the binding and kinetic energies of Hartree–Fock orbitals from PySCF 2.15.1. Those are in def2-TZVP. The level with the largest share (99%) of the orbital that ωB97X-D3(BJ)'s ion lacks is moved to ωB97M-V's vertical ionisation energy, as is any that lies above that, and the others keep Hartree–Fock's energies, which are often too deep. The rates depend strongly on those levels, so they're rougher than the peak. It's the total over all the ions that a collision gives, but leaves out excitation followed by autoionisation. Orbitals of like energies are listed together. Atoms beyond Ne have that basis uncontracted, and SBKJC core potentials, after Huo and Kim (Chem. Phys. Lett. 319, 576). Ionisation from those cores is left out.", "on_G₀W₀'s_levels": "The same sum, on ωB97X-D3(BJ)'s orbitals in that basis, with their binding energies from PySCF's G₀W₀ (density-fitted, by analytic continuation), and with no level moved. Each estimates a band of the photoelectron spectrum, without spin–orbit coupling, though beyond about 20 eV a real band often breaks up into satellites. Levels that DFT puts deeper than 40 eV only keep DFT's energies, and are marked so. A level's make-up is Löwdin's, in the free atoms' orbitals.", "dipole_and_polarisability": "ωB97M-V without its VV10 term, in PySCF, with all electrons in x2c-TZVPPall and diffuse functions. The polarisability is the electronic part alone, from the dipole in small static fields."}, "checks_against_measurements": ["On 13 measured peak cross sections of main-group molecules (etchants, CO2 and halides of Si, Ga, Ge and Sn), BEB on Hartree–Fock's levels is off by a mean of 1.54 Å² (20.6%), and it misses the limits that were set beforehand (20% in values, 50% in their differences, and 85% of those with the right sign). Its mean signed error is -9.8%, and its largest is 3.71 Å². Its differences between related molecules are 38% off, and 10 of the 11 that are clearly not zero have the right sign. On those 13, BEB on G₀W₀'s levels is off by 22.7%, and misses the limits too. On 7 more (alcohols, oxides of nitrogen and C2H2), which are too few to judge, the two are off by 12.5% and 20.6%, or 16.1% and 19.5% with a rough value for SiMe4.", "The rates, and the cross sections away from the peak, aren't checked.", "On 240 measured photoelectron bands up to 20 eV, of 50 small closed-shell molecules with no metal (matched in order), G₀W₀ is off by a mean of 0.24 eV (1.6%) and at most 1.0 eV, which passes the limit of 3% that was set beforehand. On 58 measured first bands of closed shells, many with heavy atoms, G₀W₀ is off by a mean of 0.15 eV (1.3%) and at most 0.5 eV, which passes the limit of 3% that was set beforehand. Radicals' aren't checked.", "On 16 measured polarisabilities (of hydrides, halides, three metallocenes and OsO4), ωB97M-V is off by a mean of 0.31 Å³ (3.6%), which passes the limit of 6% that was set beforehand, as do its trends. It had no case like this one, so this counts as unchecked."], "vertical_ionisation_energy_eV": {"ωB97M-V": 8.55, "PBE0-D3(BJ)": 8.31, "r²SCAN-D4": 8.17, "B2GP-PLYP-D3(BJ)": 8.55, "CCSD(T)": 8.66}, "Hartree–Fock_orbitals_[binding_eV,kinetic_eV,electrons]": [[9.8, 40.6, 2, "moved to the ionisation energy"], [11.7, 29.2, 4], [13.0, 34.6, 2], [14.3, 26.8, 6], [14.5, 27.1, 2], [15.1, 24.2, 4], [15.7, 25.7, 4], [16.6, 31.1, 2], [18.3, 27.9, 2], [24.1, 37.7, 2], [24.9, 32.9, 4], [26.1, 29.0, 2], [31.5, 46.3, 2], [304.9, 435.9, 8], [422.3, 601.8, 2]], "BEB_cross_section_Å²": {"10 eV": 0.241, "12 eV": 0.629, "15 eV": 1.91, "20 eV": 5.83, "30 eV": 11.5, "50 eV": 16.2, "70 eV": 17.1, "100 eV": 16.6, "200 eV": 13.0, "500 eV": 7.57, "1000 eV": 4.57}, "its_peak": {"eV": 73, "Å²": 17.1}, "BEB_rate_coefficient_for_Maxwellian_electrons_m³_per_s": {"kT = 2 eV": {"value": 4.1e-16, "with_the_methods'_highest_and_lowest_ionisation_energies": [3.9e-16, 4.9e-16]}, "kT = 3 eV": {"value": 3.2e-15, "with_the_methods'_highest_and_lowest_ionisation_energies": [3.1e-15, 3.5e-15]}, "kT = 5 eV": {"value": 2.1e-14, "with_the_methods'_highest_and_lowest_ionisation_energies": [2.1e-14, 2.2e-14]}, "kT = 10 eV": {"value": 1.1e-13, "with_the_methods'_highest_and_lowest_ionisation_energies": [1.1e-13, 1.2e-13]}}, "on_G₀W₀'s_levels": {"G₀W₀_levels_[binding_eV,kinetic_eV,electrons,make-up]": [[8.8, 42.0, 2, "70% N 2p"], [10.9, 29.6, 4, "64% C 2p"], [12.1, 35.8, 2, "34% C 2p, 31% N 2p"], [13.6, 27.4, 6, "57% C 2p, 38% H 1s"], [13.8, 27.8, 2, "56% C 2p, 35% H 1s"], [14.3, 24.6, 4, "58% C 2p, 34% H 1s"], [14.7, 25.8, 4, "54% C 2p, 26% H 1s"], [15.5, 31.9, 2, "43% C 2p, 28% N 2p"], [16.9, 28.0, 2, "40% N 2p, 27% C 2p"], [21.6, 38.9, 2, "35% H 1s, 34% C 2s"], [22.0, 33.7, 4, "51% C 2s, 37% H 1s"], [22.9, 29.2, 2, "48% C 2s, 32% H 1s"], [27.0, 46.7, 2, "49% N 2s"], [279.0, 435.5, 8, "99% C 1s", "DFT's"], [391.1, 601.4, 2, "100% N 1s", "DFT's"]], "BEB_cross_section_Å²": {"10 eV": 0.174, "12 eV": 0.712, "15 eV": 2.49, "20 eV": 6.97, "30 eV": 13.2, "50 eV": 18.1, "70 eV": 18.9, "100 eV": 18.2, "200 eV": 14.2, "500 eV": 8.18, "1000 eV": 4.92}, "its_peak": {"eV": 70, "Å²": 18.9}, "BEB_rate_coefficient_for_Maxwellian_electrons_m³_per_s": {"kT = 2 eV": 4.5e-16, "kT = 3 eV": 3.7e-15, "kT = 5 eV": 2.5e-14, "kT = 10 eV": 1.3e-13}, "agreement": "Its first level, at 8.84 eV, is 3% above ωB97M-V's vertical ionisation energy. Its peak is 10% above that on Hartree–Fock's levels, and its rate at kT = 3 eV is 17% above theirs."}, "in_ωB97M-V": {"dipole_moment_D": 0.59, "mean_polarisability_Å³": 12.7}, "atoms_in_ωB97X-D3(BJ)_Å": "Si 0.000 0.000 0.000; C 1.243 -1.371 -0.316; H 2.246 -0.961 -0.521; H 1.323 -2.044 0.552; H 0.949 -1.980 -1.187; C 0.484 0.947 1.538; H 1.500 1.361 1.436; H 0.481 0.295 2.427; H -0.206 1.784 1.725; C -0.015 1.121 -1.499; H -0.334 0.582 -2.405; H -0.702 1.969 -1.351; H 0.993 1.522 -1.693; C -2.280 -1.464 -0.684; N -1.598 -0.606 0.271; H -3.376 -1.391 -0.578; H -2.002 -2.532 -0.603; H -2.038 -1.140 -1.708; H -1.867 -0.784 1.227", "run_times": ["ωB97X-D3(BJ) relaxations of a neutral species, with its vibrations, and its single points in four functionals and with spin–orbit coupling, and its ions at that structure, its Hartree–Fock orbitals and its dipole in small fields, in PySCF (19 atoms): 487 s on 8 vCPUs (AMD EPYC).", "ωB97X-D3(BJ) single points of a neutral and its cation, with the neutral's Hartree–Fock orbitals and G0W0 levels, in PySCF (19 atoms): 105 s on 4 vCPUs (Intel Xeon)."]}